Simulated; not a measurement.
{"material": "amorphous Zr₃₆Hf₃₅Ta₂₉ oxide", "family": "optical oxide films and glasses", "design": {"base": "Zr", "second": "Ta", "second_percent": 29, "third": "Hf", "third_percent": 35, "fourth": null, "fourth_percent": 0}, "nominal_atomic_percent": {"Hf": 11.13, "O": 68.2, "Ta": 9.22, "Zr": 11.45}, "method": "One cell of this glass, which learned potentials quenched from the melt and DFT then relaxed. One cell's values scatter about the glass's. Springs kept the hot anions from pairing. So fast a quench leaves more disorder than a real glass has, and the composition may really crystallise or unmix. VASP then calculated the cells in r²SCAN+rVV10 at one k-point, without spin. A cell counts as relaxed if no force is over 0.15 eV/Å. A learned potential proposes how the ions follow a strain or a field, and directions in which it slides are pinned. That can leave one cell's modulus a fifth too high. The moduli are Voigt's averages, an upper bound. Neighbours are counted within 1.32 times the cation's usual distance to its three nearest anions, and their means are over the cations. The mean bond length averages each kind of bond's median. The formation energy is from the elements' crystals and molecules, whose runs had their own cutoff and k-meshes, with no correction. The electrons' responses are plain r²SCAN's. The spectrum is of independent electrons on a finer mesh, with the empty bands raised by HSE06's shift. Tauc's line is fitted where α is 30,000 to 200,000 per cm, and no gap is given where it ends well below the cells' lowest transitions. The index is at 633 nm, from ε∞ in a finite field, with that spectrum's dispersion.", "check_against_measurements": {"summary": "Against measurements on dense films and bulk glasses of oxides and oxynitrides, this method's mean error, and its root-mean-square error in a change, were: density 1% low and 5% (45 cases); Young's modulus 18% low and 21% (29 cases); index 1% high and 3% (34 cases); dielectric constant κ 3% low and 37% (76 cases); Tauc gap 13% low and 23% (31 cases, and 1 with no value). Over amorphous materials of all sorts, they were 1% high and 2% for 50 bond lengths, and 1% high and 13% for 53 coordination numbers. No formation energy or thermal conductivity was compared.", "properties": {"density": {"bar": "met", "least_change_taken_as_resolved": "12%"}, "Young's modulus": {"bar": "missed, with an error in a change of 21% (23% among films), against a bar of 11% and 64% for predicting no change", "least_change_taken_as_resolved": "26%"}, "refractive index": {"bar": "missed, with an error in a change of 4.1% among films, against a bar of 3.5% and 19% for predicting no change", "least_change_taken_as_resolved": "7%"}, "dielectric constant κ": {"bar": "missed, with an error in a change of 37% (45% among films), against a bar of 15% and 90% for predicting no change", "least_change_taken_as_resolved": "57%"}, "Tauc gap": {"bar": "missed, with an error in a change of 23%, against a bar of 9% and 39% for predicting no change", "least_change_taken_as_resolved": "26%"}, "mean bond length": {"bar": "missed, with an error in a change of 2.7% among films, against a bar of 2% and 22% for predicting no change", "least_change_taken_as_resolved": "4%"}, "mean coordination number": {"bar": "missed, with an error in a change of 13% (15% among films), against a bar of 10% and 69% for predicting no change", "least_change_taken_as_resolved": "17%"}}}, "known_limit": "In the comparison with measurements, five of nine films with much La or Zr had a calculated κ of 1.6 to 1.8 times the measured one, though two of LaLuO₃ had a third too little. So a rise in κ that comes from adding either may not be real.", "atoms_in_the_cell": {"Hf": 11, "O": 66, "Ta": 8, "Zr": 12}, "density_g_per_cm3": 7.706, "youngs_modulus_gpa": 130.866, "mean_coordination": 6.548, "mean_bond_length_angstrom": 2.101, "formation_energy_ev_per_atom": -3.512, "static_dielectric_constant": 20.301, "refractive_index": 2.158, "tauc_gap_ev": 5.004, "bulk_modulus_gpa": 127.458, "shear_modulus_gpa": 49.239, "electronic_dielectric_constant": 4.495, "hse06_gap_between_levels_at_gamma_ev": 4.848, "failures": [], "structure_from_the_learned_potential": {"cubic_cell_side_angstrom": 10.652, "positions_angstrom": {"Hf": [[5.841, 8.928, 5.817], [7.631, 8.53, 3.089], [9.725, 1.932, 10.486], [7.453, 6.651, 8.821], [2.861, 7.386, 5.345], [9.426, 3.742, 3.537], [4.047, 4.759, 2.922], [7.645, 10.022, 8.255], [6.51, 5.781, 5.561], [2.189, 3.358, 5.945], [6.542, 1.581, 5.292]], "O": [[9.208, 6.352, 9.993], [7.025, 6.935, 2.097], [3.384, 9.285, 4.879], [10.423, 0.213, 1.033], [4.179, 1.349, 8.144], [7.261, 7.491, 4.898], [7.479, 2.879, 6.648], [4.97, 0.293, 5.612], [2.564, 7.563, 7.493], [5.03, 2.816, 5.98], [0.291, 9.004, 10.095], [7.943, 2.201, 3.846], [3.546, 6.054, 9.254], [6.136, 9.631, 3.872], [5.668, 9.767, 9.576], [0.532, 4.276, 7.237], [1.117, 9.816, 6.344], [2.556, 0.753, 2.34], [7.464, 10.472, 6.179], [5.489, 3.903, 1.655], [1.509, 6.49, 1.525], [0.54, 6.563, 8.435], [8.101, 8.546, 9.696], [2.531, 5.435, 6.047], [4.329, 6.268, 1.353], [0.297, 3.168, 4.99], [8.346, 2.128, 1.195], [4.45, 9.301, 7.334], [9.363, 7.87, 1.584], [7.845, 4.279, 2.408], [5.513, 1.69, 3.445], [8.844, 0.301, 9.656], [1.075, 1.687, 10.203], [5.559, 4.826, 4.201], [9.44, 8.902, 4.036], [4.793, 3.213, 9.686], [5.684, 7.044, 9.708], [10.084, 5.53, 2.659], [1.559, 8.891, 2.158], [8.735, 4.553, 5.223], [5.982, 1.324, 0.892], [6.162, 5.233, 7.549], [9.523, 9.34, 7.475], [3.285, 6.652, 3.504], [2.656, 1.375, 4.981], [3.424, 0.888, 10.493], [2.651, 3.607, 3.876], [2.976, 4.02, 1.18], [3.252, 3.905, 7.747], [2.202, 10.002, 8.704], [4.281, 9.179, 2.211], [1.431, 4.464, 9.614], [9.62, 1.46, 6.35], [0.937, 7.375, 4.813], [7.815, 9.933, 1.616], [9.91, 4.121, 0.214], [0.385, 2.967, 2.325], [4.914, 7.063, 5.8], [0.182, 0.604, 4.003], [6.65, 1.366, 8.587], [3.047, 8.508, 10.619], [9.495, 3.0, 8.653], [8.743, 5.284, 7.748], [7.078, 5.112, 10.347], [6.898, 8.184, 7.495], [1.865, 1.83, 7.351]], "Ta": [[3.172, 7.771, 1.766], [1.462, 1.773, 3.456], [10.104, 4.927, 9.044], [9.449, 3.289, 6.626], [6.785, 2.55, 2.163], [5.26, 0.898, 9.887], [2.214, 5.623, 7.988], [9.138, 9.48, 0.405]], "Zr": [[0.722, 8.708, 8.134], [3.035, 0.127, 6.754], [1.14, 4.585, 1.141], [4.237, 0.012, 3.584], [4.207, 8.183, 8.978], [8.387, 5.852, 1.233], [5.065, 5.098, 10.541], [9.926, 10.236, 5.591], [2.663, 2.431, 9.149], [0.243, 7.553, 3.013], [1.705, 10.357, 0.277], [5.683, 3.202, 7.744]]}}, "structure_relaxed_by_dft": {"cubic_cell_side_angstrom": 10.622, "positions_angstrom": {"Hf": [[5.816, 8.885, 5.788], [7.592, 8.502, 3.062], [9.692, 1.94, 10.459], [7.427, 6.642, 8.788], [2.864, 7.356, 5.338], [9.403, 3.741, 3.533], [4.053, 4.742, 2.914], [7.624, 10.002, 8.224], [6.532, 5.738, 5.55], [2.216, 3.339, 5.921], [6.525, 1.572, 5.284]], "O": [[9.182, 6.359, 9.958], [6.984, 6.913, 2.062], [3.398, 9.244, 4.866], [10.382, 0.227, 1.045], [4.162, 1.337, 8.123], [7.244, 7.457, 4.867], [7.443, 2.892, 6.623], [4.955, 0.295, 5.599], [2.559, 7.536, 7.465], [4.981, 2.816, 5.95], [0.288, 8.985, 10.078], [7.924, 2.201, 3.852], [3.537, 6.03, 9.235], [6.13, 9.63, 3.863], [5.643, 9.729, 9.554], [0.537, 4.283, 7.222], [1.112, 9.78, 6.318], [2.533, 0.738, 2.31], [7.455, 10.443, 6.149], [5.476, 3.895, 1.64], [1.519, 6.472, 1.536], [0.539, 6.554, 8.415], [8.062, 8.532, 9.668], [2.545, 5.404, 6.02], [4.317, 6.236, 1.346], [0.288, 3.17, 4.991], [8.325, 2.123, 1.201], [4.444, 9.271, 7.305], [9.328, 7.847, 1.572], [7.829, 4.267, 2.399], [5.483, 1.703, 3.448], [8.815, 0.315, 9.624], [1.067, 1.676, 10.175], [5.573, 4.798, 4.182], [9.403, 8.869, 4.014], [4.784, 3.181, 9.669], [5.675, 7.025, 9.69], [10.061, 5.514, 2.661], [1.56, 8.867, 2.172], [8.686, 4.565, 5.208], [5.956, 1.322, 0.902], [6.135, 5.223, 7.54], [9.49, 9.314, 7.46], [3.3, 6.619, 3.502], [2.654, 1.354, 4.948], [3.412, 0.87, 10.466], [2.636, 3.59, 3.85], [2.978, 4.001, 1.16], [3.252, 3.888, 7.732], [2.211, 9.962, 8.672], [4.289, 9.151, 2.203], [1.423, 4.447, 9.59], [9.586, 1.46, 6.352], [0.937, 7.345, 4.811], [7.779, 9.921, 1.613], [9.878, 4.12, 0.218], [0.375, 2.957, 2.314], [4.909, 7.023, 5.781], [0.159, 0.608, 3.996], [6.63, 1.35, 8.54], [3.042, 8.481, 10.598], [9.473, 3.005, 8.631], [8.714, 5.271, 7.712], [7.069, 5.086, 10.311], [6.881, 8.153, 7.462], [1.854, 1.833, 7.32]], "Ta": [[3.169, 7.744, 1.773], [1.453, 1.762, 3.443], [10.078, 4.929, 9.021], [9.425, 3.295, 6.608], [6.762, 2.55, 2.173], [5.246, 0.897, 9.862], [2.214, 5.6, 7.961], [9.111, 9.462, 0.405]], "Zr": [[0.72, 8.685, 8.11], [3.029, 0.118, 6.732], [1.142, 4.572, 1.147], [4.229, 0.016, 3.572], [4.196, 8.161, 8.958], [8.366, 5.835, 1.216], [5.052, 5.082, 10.502], [9.876, 10.205, 5.573], [2.652, 2.418, 9.133], [0.224, 7.538, 3.019], [1.698, 10.331, 0.302], [5.646, 3.194, 7.715]]}}, "run_times": ["melt and quench on the learned potential PET-MAD-S 1.6 (with VASP's single points, to correct its pressure), 6 runs (97 to 101 atoms): 4,845 to 8,698 s each on 4 vCPUs (AMD EPYC).", "r²SCAN+rVV10 relaxation in VASP, 6 runs (97 to 101 atoms): 471 to 1,657 s each on 16 vCPUs (AMD EPYC).", "r²SCAN response to a field in VASP, 4 runs (97 to 101 atoms): 1,795 to 3,103 s each on 16 vCPUs (AMD EPYC).", "r²SCAN+rVV10 force constants in VASP, 4 runs (97 to 101 atoms): 557 to 1,084 s each on 16 vCPUs (AMD EPYC, Intel Xeon).", "r²SCAN+rVV10 elastic constants in VASP, 6 runs (97 to 101 atoms): 1,079 to 1,861 s each on 16 vCPUs (AMD EPYC, Intel Xeon).", "HSE06 levels in VASP, 4 runs (97 to 101 atoms): 289 to 323 s each on 16 vCPUs (AMD EPYC).", "r²SCAN optical spectrum in VASP, 4 runs (97 to 101 atoms): 499 to 1,150 s each on 16 vCPUs (AMD EPYC, Intel Xeon)."]}